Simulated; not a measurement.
{"formula": "Rb3CdNi2F9", "space_group": "P-3m1", "property": "magnetic ground state among collinear orders", "method": {"name": "r²SCAN+U (U = 2.4 eV on Ni)", "program": "dft", "known_error": "On oxides and halides with a U in our tests, it told rightly whether a magnet has a net moment or is an antiferromagnet in 158 of 184, missed measured ordered moments by 0.3 μB on average, and gave an order to 10 of 11 that really have none. Its competing phases and elements may have used any of our builds. Put on one zero, their energies agreed within 0.13 meV per atom in nine of ten, but about one magnetic run in fifty ended in another state."}, "notes": ["The moments are spins alone, and a site's is that within a sphere whose radius is about 0.4 of its atom's shortest bond.", "In our tests on five chlorides and bromides, the gap in r²SCAN with a U was up to 1.5 eV too narrow. We have tested no fluoride, whose gap may be several eV too narrow."], "caution": "Some of these results are doubtful; see the notes after them.", "values": {"magnetic_order": "antiferromagnetic", "kind_of_order_is_decided_in_this_method": true, "net_moment_μB_per_formula_unit": 0.0, "site_moments_μB": {"Ni": [1.75, -1.75]}, "list_of_orders": [{"order": "the ground state's order (spins opposed in all of the Ni–Ni pairs at 4.10 Å and all at 6.04 Å)", "energy_meV_per_magnetic_atom": -31}, {"order": "spins opposed in all of the Ni–Ni pairs at 4.10 Å and none at 6.04 Å", "energy_meV_per_magnetic_atom": -30}, {"order": "spins opposed in 2/3 of the Ni–Ni pairs at 4.10 Å and 2/3 at 6.04 Å", "energy_meV_per_magnetic_atom": -22}, {"order": "spins opposed in 2/3 of the Ni–Ni pairs at 4.10 Å and 1/3 at 6.04 Å", "energy_meV_per_magnetic_atom": -21}, {"order": "parallel spins", "energy_meV_per_magnetic_atom": 0}]}, "structure": {"cell": {"a": 5.908, "c": 7.259}, "sites": [["Rb", "1a", 0, 0, 0], ["Rb", "2d", "1/3", "2/3", 0.3296], ["Cd", "1b", 0, 0, 0.5], ["Ni", "2d", "1/3", "2/3", 0.8432], ["F", "3e", 0.5, 0, 0], ["F", "6i", 0.175, 0.825, 0.6795]], "relaxed_in": "r²SCAN+U (U = 2.4 eV on Ni)", "starting_structure": "a calculated one from the Alexandria database"}, "ground_state": {"method": "r²SCAN+U", "program": "dft", "energy_above_hull_meV_per_atom": 0}, "notes_on_the_results": {"notes": ["By their coarse meshes of k-points, the list's energies can be several meV off.", "Spins are opposed in all of the Ni–Ni pairs at 4.10 Å and in none at 5.91 Å. The spins form alternating (001) layers, 2.3 to 5.0 Å apart. The pairs that F bridges at over 140° are Ni–F–Ni at 4.10 Å (180°), all opposed.", "This is the lowest state found from nine collinear starts. The list's distances and energies, per Ni, are from rougher runs with fewer k-points, on the structure relaxed from parallel spins. With the full k-points, and relaxed only where that promised a gain, this state lies 31 meV per Ni below parallel spins. Relaxing this order promised next to no gain, so its structure is the one to which the parallel start relaxed. The list leaves out further states, from −11.9 up."]}}